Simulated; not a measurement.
{"formula": "CoPuO4(OH)2", "space_group": "P-1", "property": "refractive index and optical absorption", "method": {"name": "r²SCAN+U by independent particles, moved to HSE06's gap, without excitons, local fields, phonons or spin–orbit coupling", "program": "dft", "known_error": "We have no test on magnets, and in our tests on 54 other crystals with direct gaps over 1.2 eV, it missed the refractive index measured below the gap by 3% on average."}, "notes": ["In a magnet one shift for all transitions is crude, and those within an ion's own shell, which colour many such crystals, are missing. With Pu, spin–orbit coupling could lower the edge by anything from almost nothing to about 1.2 eV, and no value from this spectrum is corrected for that. If p, d or f levels of Pu form a band edge, spin–orbit coupling mixes them, which can brighten a weak or forbidden transition, though not one that parity forbids, and can shrink the spread between polarisations. r²SCAN+U misplaces the f levels of Pu, so the transitions from or to them are unreliable.", "Spin–orbit coupling, which is left out, splits a partly filled f shell, and may change the gap and this spectrum markedly.", "The onsets share the error of HSE06's gap. We have no test on such magnets, and in our tests on four magnetic dioxides of actinides HSE06 missed the measured gap by 0.3 eV on average.", "Coordinates of k are in the reciprocal axes of the conventional cell.", "The remaining notes are on the crystal's structure and ground state.", "A partly filled 5f shell has several states in r²SCAN, and a calculation can end in one that is up to 0.1 eV per atom above the lowest, with another gap and another ranking of the magnetic orders.", "r²SCAN puts the filled 5f levels of plutonium too high and the empty ones too low, so the real gap may be much wider than r²SCAN's, as it was by 1.5 to 2 eV in our tests of three dioxides.", "With spin–orbit coupling a gap in r²SCAN+U is usually too narrow, so it needn't be nearer the real one than the gap without.", "r²SCAN+U can choose the wrong magnetic order, or give one to a crystal that really has none."], "caution": "The crystal's structure or ground state is in some doubt; see the notes after the results.", "structure": {"cell": {"a": 4.918, "b": 4.992, "c": 5.471, "alpha": 62.69, "beta": 89.79, "gamma": 64.8}, "sites": [["Co", "1a", 0, 0, 0], ["Pu", "1f", 0.5, 0, 0.5], ["O", "2i", 0.0664, 0.5471, 0.2275], ["O", "2i", 0.2621, 0.8555, 0.7429], ["O", "2i", 0.3781, 0.8759, 0.26], ["H", "2i", 0.1208, 0.4726, 0.7833]], "relaxed_in": "r²SCAN+U (U = 2.3 eV on Co)", "starting_structure": "a calculated one from the Alexandria database"}, "values": {"refractive_index_at_long_wavelengths": 2.34, "electronic_permittivity": 5.48, "refractive_index_at_589_nm": 2.54, "refractive_index_at_589_nm_by_polarisation": {"at 56° from a": 2.23, "at 10° from c": 2.66, "at 32° from b": 2.69}, "birefringence_at_long_wavelengths": 0.416, "birefringence_at_589_nm": 0.461, "abbe_number": 6.6, "onset_of_direct_absorption_at_1_per_μm_eV": 2.78, "onset_above_band_gap_eV": 0.13, "onset_of_direct_absorption_at_10_per_μm_eV": 2.83, "direct_absorption_at_589_nm_per_μm": 0, "efficiency_of_an_ideal_solar_cell_0.5_μm_thick_by_direct_absorption_percent": 6.9}, "ground_state": {"method": "r²SCAN+U", "program": "dft", "energy_above_hull_meV_per_atom": 110, "magnetic_order": "ferromagnetic", "kind_of_order_is_decided_in_this_method": false}, "notes_on_the_results": {"notes": ["Every transition is moved up by 1.33 eV, which makes the least direct gap 2.78 eV, as in HSE06. The band gap in HSE06 is 2.65 eV, and without a phonon or the flip of a spin nothing is absorbed between the two.", "The transition across r²SCAN+U's least direct gap, at a point near k = (0.32, 0.1, −0.1), is weak: its Kane energy 2|p|²/m is 0.23 eV, as a mean over polarisations. No transition at that point up to 3.0 eV higher has a mean Kane energy of 1 eV. But absorption is strong just above that gap, so the transition across the least direct gap doesn't describe the edge.", "Some polarisation reaches 1 per μm at 2.78 eV, and at 2.95 eV all of them do, a spread of 0.16 eV. The first polarisation lies at 25° from b and the last at 41° from c, 89° apart.", "Up to 10 eV, the mean ε₂, smoothed by 0.1 eV, has peaks of 6.8 at 3.6 eV and 5.0 at 6.8 eV.", "Sunlight (AM1.5G) offers 4.5 mA/cm² above the band gap of 2.65 eV, of which a film 500 nm thick on a mirror, with no reflection at its front, absorbs 3.2 by direct transitions. With only the radiative loss of a perfect absorber with that gap, a film's efficiency would be 6.9%.", "The remaining notes are on the crystal's structure and ground state.", "The ground state's moments on plutonium are the spins alone, without the orbital moments that spin–orbit coupling brings. The real moments on plutonium, and their order, may be quite different, or they may vanish."]}, "run_times": {"this_property": ["HSE06 single point with band energies, 2 runs (10 atoms, 80 k-points, bands at 9 k-points, spin-polarised): 6.5 to 10 min each on 16 vCPUs (Intel Xeon).", "PBEsol+U single point, 2 runs (10 atoms, 3×3×3 k-mesh, spin-polarised): 3 to 6 s each on 4 vCPUs (AMD EPYC).", "PBEsol+U search for the lowest filling of the orbitals (10 atoms, 3×3×3 k-mesh, spin-polarised, light settings): 20 s on 4 vCPUs (AMD EPYC).", "r²SCAN+U single point with independent-particle optics, 2 runs (10 atoms, 392 k-points, spin-polarised): 45 s (1 k-point for the optics, 30 empty bands) and 5.6 min (43 empty bands, k·p interpolation between the k-points) on 16 vCPUs.", "Together these used 6.2 vCPU-hours."]}}